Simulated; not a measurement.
{"fragment": "CuCl", "formula": "CuCl", "face": "Cu(111)", "about": "Part of a network of reactions for the thermal atomic layer deposition of Cu on itself. The slab was cut from the crystal at rev-vdW-DF2's lattice (a = 3.608 Å), and is 6.2 Å thick, with its lowest 50% of atoms held. In rev-vdW-DF2's tests of this slab with Cl, CO and an adatom, a finer k-mesh than the energies' moved an energy of adsorption by up to 0.02 eV (1.4%), a wider cell (where the site was the same) by 0.03 eV (2.2%), and more held layers by 0.04 eV (3.0%), where the percentages are of those energies' mean size.", "method": "Plane-wave PAW DFT. rev-vdW-DF2 made the structures and vibrations, from starts that learned potentials proposed, and r²SCAN+rVV10, optB88-vdW and RPBE are single points on those structures. optB88-vdW is close kin to rev-vdW-DF2, so their agreement shows little, and RPBE has no dispersion, so it binds large fragments too weakly. A star marks what is adsorbed. Each fragment is alone in its cell on a clean face, where a film that grows is crowded and rough. Energies are electronic, with no zero-point energy unless they say so. The slab is Cu64, with its lowest 32 atoms held, in a cell of 0.90 nm² by 22.5 Å, with a dipole correction. Its k-mesh is 2×2 shifted for structures and 4×4 shifted for energies, which are extrapolated from a Gaussian smearing of 0.2 eV. Each energy had a search for lower electronic states. rev-vdW-DF2's also tested for a magnet, and the other methods have spin only where it found one. Free molecules and solids were relaxed in rev-vdW-DF2 too, in cells and meshes of their own, and each method has one cutoff for them and the slab. Atoms count as bonded within 1.22 times the sum of their covalent radii plus 0.1 Å, and hollows of different stacking aren't told apart. Wavenumbers are with the slab held still, so by the reduced mass the stretch of a bond to one of its atoms is too low, by up to about half where that atom is much the lighter.", "search": "The learned potential PET-MAD relaxed 40 starts, which were made by bringing the free molecule down onto the face, and as that could put its centre on the slab, 24 more that were docked. It then tried 16 changes to the lowest. Another learned potential relaxed 48 more starts. DFT relaxed 8 of the proposed structures. Its state came from none of those searches' starts, but from a second search or a saddle's descent.", "known_errors": ["Against 9 binding energies of H, O and small molecules on Ru, Rh and Ir, derived from measurements, the mean absolute error was 0.33 eV (29% of the mean size) in rev-vdW-DF2, 0.49 (43%) in r²SCAN+rVV10, 0.33 (29%) in optB88-vdW and 0.29 (25%) in RPBE. In rev-vdW-DF2, all of them were too strong. RPBE's error is mostly that of NH₃ and two alkanes, which it binds too weakly or not at all. In rev-vdW-DF2, 7 differences between them of over 0.2 eV (0.61 on average) were 25% off, and 100% had the right sign. So rev-vdW-DF2 missed our pass mark (0.2 eV and 25%, with differences under 50% off and 85% right in sign). Trends between faces are barely tested. No measured case had a halogen, a precursor or a large ligand, or was on Mo or a compound.", "In all 26 whole reactions that were checked against tabulated enthalpies (of metal halides, carbonyls and RuO₄), all four methods put the way from the gaseous precursor to the film too far uphill, by a mean 1.6 to 1.9 eV a molecule (47% to 57% of the mean size). Their spread doesn't show this error, and how it's shared among the steps is unknown.", "A random 75 early fragments were searched again, about three times as hard and from another seed. In rev-vdW-DF2 that found a state over 0.1 eV lower (3% of a mean formation energy) in 6 of them, by at most 0.8 eV. The larger ones among them had had about 50 to 65 starts on PET-MAD, where later ones have 112."], "first_starts_that_became_something_else_on_PET-MAD": {"Cu* + Cl*": 5}, "adsorption_energy_eV": {"reaction": "CuCl(g) → CuCl*", "rev-vdW-DF2": -2.44, "r²SCAN+rVV10": -2.93, "optB88-vdW": -2.47, "RPBE": -1.69, "range": "1.24 eV, 52% of their mean size (0.49 eV without RPBE)", "signs": "agree"}, "formation_energy_eV": {"reaction": "Cu(solid) + HCl(g) → CuCl* + 0.5 H2(g)", "rev-vdW-DF2": -0.35, "r²SCAN+rVV10": -0.47, "optB88-vdW": -0.45, "RPBE": -0.06, "range": "0.41 eV, 123% of their mean size (0.12 eV without RPBE)", "signs": "agree"}, "desorption": {"about": "Whole, by detailed balance with an ideal gas, assuming that every collision sticks with no barrier, on 15 sites a nm². It may react sooner. The adsorbate's atoms vibrate harmonically on a rigid slab, with imaginary modes and those under 50 cm⁻¹ raised to that, which understates the entropy of what is loosely bound.", "°C": [200, 300, 400], "rev-vdW-DF2_zero_point_change_on_adsorbing_eV": 0.02, "free_energy_of_adsorption_at_10_Pa_eV": {"rev-vdW-DF2": [-1.27, -1.04, -0.81], "r²SCAN+rVV10": [-1.76, -1.53, -1.3], "optB88-vdW": [-1.3, -1.06, -0.83], "RPBE": [-0.52, -0.29, -0.06]}, "log10_rate_constant_per_s": {"rev-vdW-DF2": [-9.7, -5.3, -2.2], "r²SCAN+rVV10": [-14.9, -9.6, -5.9], "optB88-vdW": [-9.9, -5.5, -2.4], "RPBE": [-1.7, 1.3, 3.4], "range": [13.2, 10.9, 9.3], "range_without_RPBE": [5.2, 4.3, 3.7]}}, "in_rev-vdW-DF2": {"bonded": "Cu to 3 Cu; Cl to 1 Cu", "bonds_to_the_slab_Å": {"Cu1–Cu(s)": [2.37, 2.38, 2.47], "Cl2–Cu(s)": [2.41]}, "own_bonds_Å": {"Cu1–Cl2": 2.21}, "bader_charge_e": -0.26, "bader_charges_e": {"Cu1": 0.25, "Cl2": -0.52}, "work_function_eV": {"clean": 5.02, "with_it": 5.17}, "d_band_centre_of_the_bonded_atoms_when_clean_eV": -2.44, "largest_move_of_a_slab_atom_Å": 0.17, "wavenumbers_cm-1": "42 64 99 133 172 274", "poses_and_their_eV_above_it_on_the_structures_mesh": [["Cu to 3 Cu; Cl to 1 Cu", 0.0], ["Cu to 3 Cu", 0.2]], "structure_Å": "Cu1 0.00 0.00 1.82; Cl2 1.84 -1.02 2.52; Cu(s) 1.05 0.95 -0.09; Cu(s) -0.29 -1.38 -0.08; Cu(s) -1.51 0.87 0.07; Cu(s) 2.29 -1.32 0.17"}, "run_times": ["a search for a fragment's poses with the learned potential PET-MAD (66 atoms): 199 s on 16 vCPUs (AMD EPYC).", "relaxations with a learned potential, and not DFT (66 atoms): 5 s on one shared H100.", "rev-vdW-DF2 relaxation of a slab, 9 runs (64 to 66 atoms): 33 to 258 s each on 16 vCPUs (AMD EPYC, Intel Xeon).", "rev-vdW-DF2 single point on a slab, with a search for lower electronic states, 3 runs (64 to 66 atoms): 61 to 365 s each on 16 vCPUs (AMD EPYC, Intel Xeon).", "r²SCAN+rVV10 single point on a slab, with a search for lower electronic states, 2 runs (64 to 66 atoms): 156 to 285 s each on 16 vCPUs (AMD EPYC).", "optB88-vdW single point on a slab, with a search for lower electronic states, 2 runs (64 to 66 atoms): 51 to 73 s each on 16 vCPUs (AMD EPYC).", "RPBE single point on a slab, with a search for lower electronic states, 2 runs (64 to 66 atoms): 42 to 80 s each on 16 vCPUs (AMD EPYC, Intel Xeon).", "rev-vdW-DF2 force constants of an adsorbate by finite differences in the DFT code (66 atoms): 245 s on 16 vCPUs (Intel Xeon)."]}